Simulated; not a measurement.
{"formula": "PrP5O14", "space_group": "P2_1/c", "property": "band gap", "method": {"name": "HSE06, without phonons or spin–orbit coupling", "program": "our DFT code"}, "notes": ["Real 4f levels can lie within the gap, and absorb light below it.", "The remaining notes are on the crystal's structure and ground state.", "Pr is calculated as trivalent, with its 4f electrons held in the core, so their moment and levels are left out. Its PAW file is pslibrary's, regenerated with an added f projector that was set by agreement with VASP.", "Pr's filled 4f level can really lie above the anions' bands, and narrow the gap greatly. Pr₂O₃'s measured optical gap is 3.9 eV (quoted by Boust et al., arXiv:2110.00400), while in our test HSE06 gave 5.3 with Pr's 4f shell frozen."], "structure": {"cell": {"a": 8.811, "b": 9.082, "c": 13.104, "beta": 90.66}, "sites": [["Pr", "4e", 0.2232, 0.1905, 0.0016], ["P", "4e", 0.0101, 0.5077, 0.7058], ["P", "4e", 0.1865, 0.747, 0.4998], ["P", "4e", 0.2527, 0.5479, 0.1643], ["P", "4e", 0.276, 0.552, 0.8372], ["P", "4e", 0.4921, 0.0026, 0.8241], ["O", "4e", 0.0338, 0.6854, 0.9925], ["O", "4e", 0.083, 0.1189, 0.8482], ["O", "4e", 0.087, 0.114, 0.1528], ["O", "4e", 0.088, 0.5673, 0.205], ["O", "4e", 0.1325, 0.5995, 0.7731], ["O", "4e", 0.2104, 0.5863, 0.4983], ["O", "4e", 0.2685, 0.0944, 0.3836], ["O", "4e", 0.2815, 0.0891, 0.6088], ["O", "4e", 0.2749, 0.6924, 0.1008], ["O", "4e", 0.2962, 0.6832, 0.9136], ["O", "4e", 0.3605, 0.5794, 0.2572], ["O", "4e", 0.4141, 0.5815, 0.7664], ["O", "4e", 0.4171, 0.115, 0.1275], ["O", "4e", 0.4236, 0.1223, 0.8842]], "relaxed_in": "r²SCAN", "starting_structure": "a calculated one from the Materials Project"}, "values": {"band_gap_eV": 7.53, "gap_type": "direct", "valence_top_at": "Γ", "conduction_bottom_at": "Γ", "least_direct_gap_eV": 7.53}, "ground_state": {"method": "r²SCAN", "program": "our DFT code", "energy_above_hull_meV_per_atom": 0, "band_gap_eV": 6.33, "magnetic_order_without_4f_moments": "none"}, "notes_on_the_results": {"on_the_method": {"known_error": "In our tests on 19 crystals other than halides to which it gave over 6 eV, HSE06 missed the measured gap, mostly an edge of absorption, by 0.65 eV on average, and was usually too narrow."}}, "run_times": {"this_property": ["Our DFT code, HSE06 single point with band energies (80 atoms, 6 k-points, bands at 6 k-points): 9.1 min on 32 vCPUs (AMD EPYC)."]}}